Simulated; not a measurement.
{"formula": "Cs2SrCu2Cl6", "space_group": "C2/m", "property": "electric field gradients and quadrupole couplings", "method": {"name": "r²SCAN+rVV10", "program": "dft", "known_error": "In our tests on 74 crystals, 83 quadrupole couplings of various elements lay typically 10% from the measured ones, and within 25% four times in five, though small ones can be far off."}, "notes": ["The gradients are for atoms at rest. Vzz is the tensor's principal value of largest size. A coupling is the size of eQVzz/h, for the isotope's tabulated quadrupole moment Q (Stone, IAEA, INDC(NDS)-0833, 2021). A site's number counts its element's sites in the structure's order.", "The remaining notes are on the crystal's structure and ground state.", "r²SCAN binds monovalent Cu in halides too weakly against divalent Cu and the metal, by 0.3 to 0.5 eV for each Cu atom in our tests against measurement. So it makes the real CuCl, CuBr and CuI unstable, and halides with less Cu too stable.", "r²SCAN+rVV10 puts Cu's and Ag's filled d levels too high, so such a compound's gap is typically 1 to 2 eV too narrow, and can close."], "caution": "Some of these results are doubtful; see the notes after them.", "structure": {"cell": {"a": 13.102, "b": 7.546, "c": 7.766, "beta": 121.26}, "sites": [["Cs", "4i", 0.234, 0, 0.7169], ["Sr", "2a", 0, 0, 0], ["Cu", "4i", 0.4465, 0, 0.3037], ["Cl", "4i", 0.2524, 0, 0.1945], ["Cl", "8j", 0.0354, 0.2509, 0.298]], "relaxed_in": "r²SCAN+rVV10", "starting_structure": "a calculated one from the Alexandria database"}, "values": {"sites": {"Cs": {"Vzz_1e21_V_per_m2": 0.78, "asymmetry": 0.96, "isotope": "133Cs", "quadrupole_coupling_size_MHz": 0.065, "highest_NQR_line_MHz": 0.012}, "Sr": {"Vzz_1e21_V_per_m2": -2.12, "asymmetry": 0.49, "isotope": "87Sr", "quadrupole_coupling_size_MHz": 15.6, "highest_NQR_line_MHz": 2.55}, "Cu": {"Vzz_1e21_V_per_m2": 12.1, "asymmetry": 0.02, "Vzz_axis": "at 81° to its shortest bond (to Cl)", "isotope": "63Cu", "quadrupole_coupling_size_MHz": 64.1, "highest_NQR_line_MHz": 32.1}, "Cl1": {"Vzz_1e21_V_per_m2": 7.94, "asymmetry": 0.08, "isotope": "35Cl", "quadrupole_coupling_size_MHz": 15.7, "highest_NQR_line_MHz": 7.85}, "Cl2": {"Vzz_1e21_V_per_m2": 7.4, "asymmetry": 0.23, "isotope": "35Cl", "quadrupole_coupling_size_MHz": 14.6, "highest_NQR_line_MHz": 7.37}}}, "ground_state": {"method": "r²SCAN+rVV10", "program": "dft", "energy_above_hull_meV_per_atom": 48, "magnetic_order": "none"}, "notes_on_the_results": {"notes": ["By Löwdin's projections, Cu's d orbitals hold 9.85 electrons, and dxy + dx²−y² − (dxz + dyz)/2 − dz² is +0.03, with z along the axis of Vzz. These counts move charge from anions to cations, so they compare only between sites with like neighbours, and to about 0.03 electron. A positive imbalance makes Vzz more positive, but uneven p orbitals, which aren't counted, often outweigh it.", "Where the asymmetry is near 1, Vzz's sign and axis say little."]}, "run_times": {"this_property": ["r²SCAN+rVV10 single point with electric field gradients (11 atoms, 120 k-points): 8 s on 16 vCPUs (Intel Xeon).", "r²SCAN+rVV10 single point (11 atoms, 120 k-points): 9 s on 16 vCPUs (Intel Xeon).", "Together these used 4.5 vCPU-minutes."]}}